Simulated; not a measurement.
{"formula": "SrMg2InGa", "space_group": "I4mm", "property": "orbital make-up of the electronic states", "method": {"name": "r²SCAN, with Löwdin's projections of the states", "program": "our DFT code", "known_error": "In our tests on 61 crystals, our DFT code and VASP agreed within 0.05 eV on a centre and 1 point on a share nine times in ten, but another choice of orbitals often changes a share by 10 to 60% of itself, and typically moves a centre by 0.1 eV, or by 0.3 for an early metal's d and 0.7 for a metal's p."}, "notes": ["Our DFT code projects the states on free atoms' orbitals, made orthogonal by Löwdin's method, and our own script averages over energy, so counts and shares are approximate.", "A shell's centre is the mean energy of the middle 80% of its filled states, over all its element's atoms, and its marks are the means around their 10% and 90% points. Its count includes its share of the bonds, so a formally empty shell has one too.", "Energies are from the Fermi level, and states are counted down to −17 eV. A shell may have gaps between its marks, so its centre is a mean and needn't be a level. Weight in a distant band can pull a mark far out, and the centre too.", "Densities of states are of both spins, and are converged to about 5%, except beside narrow peaks and in dips. Those at the Fermi level are averaged over about 0.1 eV, so beside a steep edge they take in its tail.", "The rest of the states lies in shells that aren't named, such as most elements' outer s, or in no orbital, as between the atoms. Most metals' empty p shells aren't projected on, so their neighbours' counts and shares take in part of that weight.", "The empty d shell of Sr is projected on for the shares, and not for the counts.", "The d shell of Sr is wide enough to take in part of the neighbours' states, so its weight at the Fermi level can be too high.", "These states are calculated without spin–orbit coupling, which would split In 5p."], "values": {"filled_shells": {"In 5s": {"electrons_per_atom": 1.5, "centre_eV": -5.55, "lower_mark_eV": -7.3, "upper_mark_eV": -2.0}, "In 5p": {"electrons_per_atom": 3.2, "centre_eV": -1.68, "lower_mark_eV": -4.6, "upper_mark_eV": -0.3}, "Ga 4s": {"electrons_per_atom": 1.5, "centre_eV": -6.09, "lower_mark_eV": -7.4, "upper_mark_eV": -2.4}, "Ga 4p": {"electrons_per_atom": 3.4, "centre_eV": -1.6, "lower_mark_eV": -4.2, "upper_mark_eV": -0.3}}, "states_at_the_fermi_level_per_eV_per_atom": 0.46, "mean_states_per_eV_per_atom_in_ranges_from_the_fermi_level": {"−1.5 to 0 eV": 0.57, "−0.3 to 0 eV": 0.57, "0 to 0.3 eV": 0.36, "0 to 1.5 eV": 0.3}, "shares_at_the_fermi_level_percent": {"Ga 4p": 34, "In 5p": 33, "Sr 4d": 19, "Ga 4s": 2, "In 5s": 2, "the rest": 10}, "states_at_the_fermi_level_per_eV_per_atom_of_its_element": {"Sr 4d": 0.45, "In 5s": 0.035, "In 5p": 0.77, "Ga 4s": 0.038, "Ga 4p": 0.78}}, "structure": {"cell": {"a": 4.629, "c": 12.149}, "sites": [["Sr", "2a", 0, 0, 0], ["Mg", "4b", 0, 0.5, 0.2373], ["In", "2a", 0, 0, 0.389], ["Ga", "2a", 0, 0, 0.6086]], "relaxed_in": "r²SCAN", "starting_structure": "a calculated one from the Open Quantum Materials Database"}, "ground_state": {"method": "r²SCAN", "program": "our DFT code", "energy_above_hull_meV_per_atom": 4, "magnetic_order": "none"}, "notes_on_the_results": {"notes": ["Within 1.5 eV of the Fermi level the density of states, per eV and atom and averaged over about 0.1 eV, is highest (0.70) at −0.55 eV. Within 1.5 eV of the Fermi level it is lowest (0.24) at +0.50 eV."]}, "run_times": {"this_property": ["Our DFT code, r²SCAN single point with density of states, 2 runs (5 atoms, 8×8×8 k-mesh, 15×15×15 k-mesh for the density of states): 49 s each on 4 vCPUs (AMD EPYC).", "Of these, the runs added for the analysis of the shells (methods run: r²SCAN) used 3.3 vCPU-minutes.", "Of these, the runs added for the analysis of the Fermi level (methods run: r²SCAN) used 3.3 vCPU-minutes.", "A calculation may also rest on runs that weren't added for it."]}}